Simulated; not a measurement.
{"formula": "Sr3Ca3Ga4", "space_group": "Amm2", "property": "relaxed structure and formation energy", "method": {"name": "r²SCAN", "program": "dft", "known_error": "On alloys and other crystals with few anions or none in our tests, it missed measured formation enthalpies by 0.05 eV per atom and volumes by 1.5% on average. Its competing phases and elements may have used any of our builds. Put on one zero, their energies agreed within 0.13 meV per atom in nine of ten, but about one magnetic run in fifty ended in another state."}, "notes": ["A learned potential took the relaxation's first steps, and DFT finished it. No distortion of lower symmetry was looked for, except any that an order of spins or orbitals brings, so the crystal may be unstable against one.", "The hull is built from a list of measured and predicted phases of these elements, in the same method. Most of those were relaxed by a learned potential and then loosely by DFT, which in a few left the potential's cell as it was.", "The states at the Fermi level are averaged over about 0.1 eV.", "A label such as Sr1 counts that element's sites, in the structure's order.", "The formation energy is relative to fcc Sr (ferromagnetic in r²SCAN, unlike the real metal; the moments lower that metal by about 8 meV per Sr atom), fcc Ca and α-Ga.", "Our list of phases has no other structure of this formula, so none was compared."], "caution": "Some of these results are doubtful; see the notes after them.", "values": {"formation_energy_eV_per_atom": -0.372, "energy_above_hull_meV_per_atom": 69, "cohesive_energy_eV_per_atom": 2.67, "band_gap_eV": 0.0, "states_at_fermi_level_per_eV_per_atom": 0.79, "unenhanced_sommerfeld_coefficient_mJ_per_K2_per_mol_of_atoms": 1.87, "density_g_per_cm3": 3.47, "volume_Å3_per_atom": 31.68, "magnetic_order": "ferromagnetic", "kind_of_order_is_decided_in_this_method": false, "net_moment_μB_per_formula_unit": 0.32, "dimensions_of_bonding": 3, "is_polar": true, "nearest_neighbours_Å": {"Ga–Ga": 2.49, "Ca–Ga": 3.18, "Sr–Ga": 3.36}, "neighbours": {"Sr1": "6 Ga (4 at 3.36 and 2 at 3.45 Å), 5 Ca (1 at 3.88 and 4 at 3.92 Å) and 4 Sr (2 at 4.24 and 2 at 4.26 Å)", "Sr2": "6 Ga (2 at 3.38, 2 at 3.41 and 2 at 3.52 Å), 6 Ca (4 at 3.81, 1 at 4.20 and 1 at 4.28 Å) and 3 Sr (1 at 4.06, 1 at 4.24 and 1 at 4.26 Å)", "Ca1": "6 Ga (4 at 3.30 and 2 at 3.38 Å), 4 Ca at 3.85 Å and 5 Sr (1 at 3.88, 2 at 4.20 and 2 at 4.28 Å)", "Ca2": "4 Ga at 3.18 to 3.37 Å, 6 Sr (4 at 3.81 and 2 at 3.92 Å) and 2 Ca at 3.85 Å [cuboctahedron]", "Ga1": "1 Ga at 2.54 Å, 2 Ca at 3.35 Å and 6 Sr (4 at 3.38 and 2 at 3.45 Å)", "Ga2 and Ga3": "1 Ga at 2.49 to 2.54 Å, 4 Ca at 3.18 to 3.38 Å and 4 Sr at 3.36 to 3.52 Å"}, "lowest_mixture_of_other_formulas": [{"formula": "Sr8Ga7", "space_group": "P2_13", "share_of_atoms": 0.562, "formation_energy_eV_per_atom": -0.481, "structure_is_from": "the Materials Project"}, {"formula": "Ca28Ga11", "space_group": "Imm2", "share_of_atoms": 0.361, "formation_energy_eV_per_atom": -0.362, "structure_is_from": "the Materials Project"}, {"formula": "Ca8Ga7", "space_group": "P2_13", "share_of_atoms": 0.076, "formation_energy_eV_per_atom": -0.519, "structure_is_by_analogy": true}], "energy_above_that_mixture_meV_per_atom": 69}, "structure": {"cell": {"a": 4.814, "b": 11.668, "c": 11.278}, "sites": [["Sr", "2a", 0, 0, 0], ["Sr", "4d", 0, 0.174, 0.3297], ["Ca", "2a", 0, 0, 0.6558], ["Ca", "4e", 0.5, 0.2465, 0.5806], ["Ga", "2b", 0.5, 0, 0.2197], ["Ga", "2b", 0.5, 0, 0.4451], ["Ga", "4e", 0.5, 0.1066, 0.8231]], "relaxed_in": "r²SCAN", "before_relaxation": {"source": "a calculated one from the Alexandria database", "space_group": "Amm2", "cell": {"a": 4.792, "b": 11.729, "c": 11.367}, "sites": [["Sr", "2a", 0, 0, 0], ["Sr", "4d", 0, 0.1738, 0.3295], ["Ca", "2a", 0, 0, 0.6563], ["Ca", "4e", 0.5, 0.2466, 0.5805], ["Ga", "2b", 0.5, 0, 0.2159], ["Ga", "2b", 0.5, 0, 0.4479], ["Ga", "4e", 0.5, 0.1092, 0.8236]]}}, "notes_on_the_results": {"notes": ["The magnetic order is undecided, since no order with opposed spins was tried. DFT often gives a metal weak moments that the real one lacks, so this one's may not be real."]}, "run_times": {"relaxation_and_ground_state": ["The learned potential PET-MAD, first guess at the structure, which DFT may not use (10 atoms): 13 s on 4 vCPUs (AMD EPYC).", "r²SCAN single point, 5 runs (10 atoms): from 19 s (120 k-points, light settings) to 80 s (120 k-points, spin-polarised, light settings) on 4 vCPUs (AMD EPYC), summing to 4.5 min.", "r²SCAN single point (10 atoms, 288 k-points, spin-polarised): 70 s on 16 vCPUs (AMD EPYC).", "r²SCAN relaxation (10 atoms, 128 k-points, spin-polarised, 7 steps): 80 s on 16 vCPUs (AMD EPYC).", "r²SCAN single point with band energies (10 atoms, 288 k-points, bands at 118 k-points, spin-polarised): 62 s on 16 vCPUs (AMD EPYC).", "Together these used 75 vCPU-minutes."]}}